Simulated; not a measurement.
{"formula": "LaAuSb", "space_group": "P6_3/mmc", "property": "shifts of the vibrations at Γ with pressure", "method": {"name": "harmonic modes at Γ, from force constants by displacements in r²SCAN+rVV10, in cells with 2% less and more volume, with the shape and atoms relaxed", "program": "The DFT code, with our own scripts for the modes and their slopes", "known_error": "In our only test on a metal, Sb, the slope was nearly twice the measured one, while in 14 insulators without moments, half of 62 measured slopes, all under 10 cm⁻¹ per GPa, were met within 0.4."}, "notes": ["A Grüneisen parameter is −d ln ν/d ln V, and a slope is that times the frequency over the bulk modulus, both at zero pressure and 0 K.", "Under 50 cm⁻¹ neither a Grüneisen parameter nor a slope counts as a value, since a small error in the forces can change them much.", "In our tests, two codes' Grüneisen parameters differed by up to 0.15 for lines above 170 cm⁻¹, and mostly by up to 0.4 for those from 90 to 150, and none under 90 was compared. For a line near 90 cm⁻¹ that pressure softens fast, they were −5.9 and −4.4.", "In our tests on 20 non-magnetic metals in r²SCAN, 1.5 times the k-points along each axis changed the highest line's Grüneisen parameter by 3% or less in 18, and by 10 and 14% in the other two.", "The k-points can move a metal's low modes far: in our tests a denser mesh raised one by half in one metal, and made a large imaginary one real in another.", "The values leave out spin–orbit coupling."], "caution": "Some of these results are doubtful; see the notes after them.", "values": {"highest_mode_slope_cm-1_per_GPa": 2.6, "highest_mode_gruneisen_parameter": 1.4, "least_gruneisen_parameter_of_modes_from_50_cm-1": 0.7, "modes": [{"frequency_cm-1": 35, "symmetry": "E2g", "allowed_in": "Raman", "gruneisen_parameter": null, "slope_cm-1_per_GPa": null, "kinetic_energy_and_motion": "Au 62%, La 20%, Sb 18%"}, {"frequency_cm-1": 40, "symmetry": "B1g", "allowed_in": "neither Raman nor infrared", "gruneisen_parameter": null, "slope_cm-1_per_GPa": null, "kinetic_energy_and_motion": "Au 93%"}, {"frequency_cm-1": 51, "symmetry": "E2u", "allowed_in": "neither Raman nor infrared", "gruneisen_parameter": 1.6, "slope_cm-1_per_GPa": 1.1, "kinetic_energy_and_motion": "La 41%, Sb 29%, Au 29%"}, {"frequency_cm-1": 58, "symmetry": "A2u", "allowed_in": "infrared", "gruneisen_parameter": 2.5, "slope_cm-1_per_GPa": 2.0, "kinetic_energy_and_motion": "Au 57%, La 22%, Sb 21%"}, {"frequency_cm-1": 68, "symmetry": "E1g", "allowed_in": "Raman", "gruneisen_parameter": 1.8, "slope_cm-1_per_GPa": 1.7, "kinetic_energy_and_motion": "Au 79%, Sb 21%"}, {"frequency_cm-1": 68, "symmetry": "B2u", "allowed_in": "neither Raman nor infrared", "gruneisen_parameter": 0.9, "slope_cm-1_per_GPa": 0.9, "kinetic_energy_and_motion": "Au 46%, Sb 28%, La 26%"}, {"frequency_cm-1": 75, "symmetry": "E1u", "allowed_in": "infrared", "gruneisen_parameter": 3.1, "slope_cm-1_per_GPa": 3.2, "kinetic_energy_and_motion": "La 76%, Au 22%"}, {"frequency_cm-1": 76, "symmetry": "A1g", "allowed_in": "Raman", "gruneisen_parameter": 0.7, "slope_cm-1_per_GPa": 0.7, "kinetic_energy_and_motion": "Au 100%"}, {"frequency_cm-1": 82, "symmetry": "B2u", "allowed_in": "neither Raman nor infrared", "gruneisen_parameter": 0.9, "slope_cm-1_per_GPa": 1.1, "kinetic_energy_and_motion": "Au 53%, Sb 33%"}, {"frequency_cm-1": 82, "symmetry": "E2u", "allowed_in": "neither Raman nor infrared", "gruneisen_parameter": 2.8, "slope_cm-1_per_GPa": 3.2, "kinetic_energy_and_motion": "Au 56%, La 44%"}, {"frequency_cm-1": 85, "symmetry": "B1g", "allowed_in": "neither Raman nor infrared", "gruneisen_parameter": 1.3, "slope_cm-1_per_GPa": 1.5, "kinetic_energy_and_motion": "Sb 51%, La 42%"}, {"frequency_cm-1": 111, "symmetry": "A1g", "allowed_in": "Raman", "gruneisen_parameter": 1.0, "slope_cm-1_per_GPa": 1.6, "kinetic_energy_and_motion": "Sb 100%"}, {"frequency_cm-1": 128, "symmetry": "A2u", "allowed_in": "infrared", "gruneisen_parameter": 1.9, "slope_cm-1_per_GPa": 3.4, "kinetic_energy_and_motion": "Sb 50%, La 50%"}, {"frequency_cm-1": 131, "symmetry": "E1u", "allowed_in": "infrared", "gruneisen_parameter": 1.5, "slope_cm-1_per_GPa": 2.7, "kinetic_energy_and_motion": "La 76%, Au 24%"}, {"frequency_cm-1": 131, "symmetry": "E2g", "allowed_in": "Raman", "gruneisen_parameter": 1.5, "slope_cm-1_per_GPa": 2.7, "kinetic_energy_and_motion": "La 78%"}, {"frequency_cm-1": 134, "symmetry": "E1g", "allowed_in": "Raman", "gruneisen_parameter": 2.5, "slope_cm-1_per_GPa": 4.7, "kinetic_energy_and_motion": "Sb 79%, Au 21%; stretches Au–Sb"}, {"frequency_cm-1": 134, "symmetry": "E2g", "allowed_in": "Raman", "gruneisen_parameter": 2.5, "slope_cm-1_per_GPa": 4.6, "kinetic_energy_and_motion": "Sb 69%, Au 29%; stretches Au–Sb"}, {"frequency_cm-1": 136, "symmetry": "E2u", "allowed_in": "neither Raman nor infrared", "gruneisen_parameter": 2.6, "slope_cm-1_per_GPa": 4.9, "kinetic_energy_and_motion": "Sb 71%; stretches Au–Sb"}, {"frequency_cm-1": 136, "symmetry": "E1u", "allowed_in": "infrared", "gruneisen_parameter": 2.6, "slope_cm-1_per_GPa": 4.9, "kinetic_energy_and_motion": "Sb 71%, La 17%; stretches Au–Sb"}, {"frequency_cm-1": 137, "symmetry": "A2u", "allowed_in": "infrared", "gruneisen_parameter": 1.5, "slope_cm-1_per_GPa": 2.9, "kinetic_energy_and_motion": "La 98%"}, {"frequency_cm-1": 137, "symmetry": "B1g", "allowed_in": "neither Raman nor infrared", "gruneisen_parameter": 1.3, "slope_cm-1_per_GPa": 2.5, "kinetic_energy_and_motion": "La 55%, Sb 45%"}, {"frequency_cm-1": 138, "symmetry": "B2u", "allowed_in": "neither Raman nor infrared", "gruneisen_parameter": 1.4, "slope_cm-1_per_GPa": 2.6, "kinetic_energy_and_motion": "La 60%, Sb 39%"}], "bulk_modulus_GPa": 72, "percent_change_of_axes_for_1_percent_of_volume": {"a": 0.24, "c": 0.52}}, "structure": {"cell": {"a": 4.662, "c": 16.991}, "sites": [["La", "2a", 0, 0, 0], ["La", "2b", 0, 0, 0.25], ["Au", "4f", "1/3", "2/3", 0.1611], ["Sb", "4f", "1/3", "2/3", 0.6115]], "relaxed_in": "r²SCAN+rVV10", "starting_structure": "a measured one from the Crystallography Open Database"}, "ground_state": {"method": "r²SCAN+rVV10", "program": "dft", "energy_above_hull_meV_per_atom": 4, "magnetic_order": "none"}, "notes_on_the_results": {"notes": ["If it's really a metal, free electrons largely hide the infrared lines.", "A separate calculation of its harmonic spectrum, by frozen waves, found no imaginary mode at its own wavevectors."]}, "run_times": {"this_property": ["r²SCAN+rVV10 relaxation in a fixed cell, 5 runs (12 atoms, 363 k-points): from 10 s (1 step) to 21 s (4 steps) on 16 vCPUs (AMD EPYC), summing to 75 s.", "r²SCAN+rVV10 finite-difference Γ-point phonons with their ground state, 3 runs (12 atoms, 363 k-points): 4.6 to 4.8 min each on 16 vCPUs (AMD EPYC), summing to 14 min.", "Together these used 4.1 vCPU-hours."]}}